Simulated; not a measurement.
{"series": "Core levels of the products of the adsorption of NF3 on hydroxylated HfO₂", "what_changes": "its form and face", "about": "These values are gathered from the members' own records, and the series may have further members that aren't given here. A pair of members is compared in the methods that have both. The methods disagree on it if two put it in opposite orders, each by more than any stated margin, and it's otherwise too close to tell if one is within that margin. Signs are counted likewise. A percentage is null where the mean size is within the margin. Agreement between methods doesn't show that they're right.", "quantities": [{"quantity": "F 1s binding energy from the clean face's vacuum level, in eV", "methods_and_checks": ["Plane-wave PAW DFT in VASP 6.6.1, as the difference of total energies with and without a core hole, corrected on a surface for the hole's periodic images. Each functional takes the same structure, which r²SCAN+rVV10 in our DFT code relaxed, mostly from a learned potential's proposal. Each element's binding energies are tied to one measured line, so the functionals' agreement on their size shows little, and it's their changes between members that test them. The runs have a frozen core, and on our test molecules r²SCAN's 2p shifts of Al, Si, P and S were on average 6 to 7% larger than all-electron PySCF's, by up to 0.6 eV, and some metals' were off by as large a share or more. A small shift whose initial- and final-state parts nearly cancel can be off by a larger one. A member with unlike atoms of an element gives the sort that its note names. Unless the quantity names an element, that atom can be of another element from one member to the next, as the one that binds comes first. Outside metals each face has its own zero, its vacuum level, so a change of binding energy between faces includes that of their potentials, and spectra wouldn't show it as it stands. Members can differ in their site and coverage, and their own records have the known errors."], "members": [{"member": "hydroxylated monoclinic HfO₂(-111), with 2.3 terminal OH and 2.3 bridging OH per nm²", "note": "1s of F, bonded to 3 Hf of the surface; its sort is unchecked against measurements", "r²SCAN": 690.66, "HSE06": 690.6, "PBEsol": 690.55}, {"member": "hydroxylated monoclinic HfO₂(001), with 7.6 bridging OH per nm²", "note": "1s of F, bonded to 2 Hf of the surface; its sort is unchecked against measurements", "r²SCAN": 689.91, "HSE06": 689.87, "PBEsol": 689.88}], "agreement": {"margin": 0.1, "all methods": {"on_each_member's_sign": {"agree": 2, "disagree": 0}, "on_each_pair's_order": {"agree": 1, "disagree": 0}}, "HSE06 against r²SCAN": {"on_each_member's_sign": {"agree": 2, "disagree": 0}, "on_each_pair's_order": {"agree": 1, "disagree": 0}, "mean_difference": -0.05, "mean_absolute_difference_as_percent_of_the_mean_size": 0.0, "mean_absolute_difference_in_changes_between_members_as_percent_of_their_mean_size": 2.7}, "PBEsol against r²SCAN": {"on_each_member's_sign": {"agree": 2, "disagree": 0}, "on_each_pair's_order": {"agree": 1, "disagree": 0}, "mean_difference": -0.07, "mean_absolute_difference_as_percent_of_the_mean_size": 0.0, "mean_absolute_difference_in_changes_between_members_as_percent_of_their_mean_size": 10.7}}}, {"quantity": "shift from free NF3's F bonded to N, in eV", "methods_and_checks": ["Plane-wave PAW DFT in VASP 6.6.1, as the difference of total energies with and without a core hole, corrected on a surface for the hole's periodic images. Each functional takes the same structure, which r²SCAN+rVV10 in our DFT code relaxed, mostly from a learned potential's proposal. Each element's binding energies are tied to one measured line, so the functionals' agreement on their size shows little, and it's their changes between members that test them. The runs have a frozen core, and on our test molecules r²SCAN's 2p shifts of Al, Si, P and S were on average 6 to 7% larger than all-electron PySCF's, by up to 0.6 eV, and some metals' were off by as large a share or more. A small shift whose initial- and final-state parts nearly cancel can be off by a larger one. A member with unlike atoms of an element gives the sort that its note names. Unless the quantity names an element, that atom can be of another element from one member to the next, as the one that binds comes first. Outside metals each face has its own zero, its vacuum level, so a change of binding energy between faces includes that of their potentials, and spectra wouldn't show it as it stands. Members can differ in their site and coverage, and their own records have the known errors."], "members": [{"member": "hydroxylated monoclinic HfO₂(-111), with 2.3 terminal OH and 2.3 bridging OH per nm²", "note": "1s of F, bonded to 3 Hf of the surface; counted from free NF3's F bonded to N; its sort is unchecked against measurements", "r²SCAN": -4.13, "HSE06": -4.25, "PBEsol": -4.22}, {"member": "hydroxylated monoclinic HfO₂(001), with 7.6 bridging OH per nm²", "note": "1s of F, bonded to 2 Hf of the surface; counted from free NF3's F bonded to N; its sort is unchecked against measurements", "r²SCAN": -4.88, "HSE06": -4.98, "PBEsol": -4.89}], "agreement": {"margin": 0.1, "all methods": {"on_each_member's_sign": {"agree": 2, "disagree": 0}, "on_each_pair's_order": {"agree": 1, "disagree": 0}}, "HSE06 against r²SCAN": {"on_each_member's_sign": {"agree": 2, "disagree": 0}, "on_each_pair's_order": {"agree": 1, "disagree": 0}, "mean_difference": -0.11, "mean_absolute_difference_as_percent_of_the_mean_size": 2.4, "mean_absolute_difference_in_changes_between_members_as_percent_of_their_mean_size": 2.7}, "PBEsol against r²SCAN": {"on_each_member's_sign": {"agree": 2, "disagree": 0}, "on_each_pair's_order": {"agree": 1, "disagree": 0}, "mean_difference": -0.05, "mean_absolute_difference_as_percent_of_the_mean_size": 1.1, "mean_absolute_difference_in_changes_between_members_as_percent_of_their_mean_size": 10.7}}}, {"quantity": "shift from the substrate's own line, of a surface atom that the species has changed, in eV", "methods_and_checks": ["Plane-wave PAW DFT in VASP 6.6.1, as the difference of total energies with and without a core hole, corrected on a surface for the hole's periodic images. Each functional takes the same structure, which r²SCAN+rVV10 in our DFT code relaxed, mostly from a learned potential's proposal. Each element's binding energies are tied to one measured line, so the functionals' agreement on their size shows little, and it's their changes between members that test them. The runs have a frozen core, and on our test molecules r²SCAN's 2p shifts of Al, Si, P and S were on average 6 to 7% larger than all-electron PySCF's, by up to 0.6 eV, and some metals' were off by as large a share or more. A small shift whose initial- and final-state parts nearly cancel can be off by a larger one. A member with unlike atoms of an element gives the sort that its note names. Unless the quantity names an element, that atom can be of another element from one member to the next, as the one that binds comes first. Outside metals each face has its own zero, its vacuum level, so a change of binding energy between faces includes that of their potentials, and spectra wouldn't show it as it stands. Members can differ in their site and coverage, and their own records have the known errors."], "members": [{"member": "hydroxylated monoclinic HfO₂(-111), with 2.3 terminal OH and 2.3 bridging OH per nm²", "note": "4f7/2 of surface Hf bonded to 6 O, and to F of the species; the mean of 2 at 0.04 and 1 at 0.53 in r²SCAN; its sort is unchecked against measurements", "r²SCAN": 0.2, "HSE06": 0.22, "PBEsol": 0.2}, {"member": "hydroxylated monoclinic HfO₂(001), with 7.6 bridging OH per nm²", "note": "4f7/2 of surface Hf bonded to 6 O, and to F of the species; the mean of 1 at -0.12 and 2 at 0.49 in r²SCAN; its sort is unchecked against measurements", "r²SCAN": 0.29, "HSE06": 0.31, "PBEsol": 0.28}], "agreement": {"margin": 0.1, "all methods": {"on_each_member's_sign": {"agree": 2, "disagree": 0}, "on_each_pair's_order": {"agree": 0, "disagree": 0, "too_close_to_tell": 1}}, "HSE06 against r²SCAN": {"on_each_member's_sign": {"agree": 2, "disagree": 0}, "on_each_pair's_order": {"agree": 0, "disagree": 0, "too_close_to_tell": 1}, "mean_difference": 0.02, "mean_absolute_difference_as_percent_of_the_mean_size": 8.2, "mean_absolute_difference_in_changes_between_members_as_percent_of_their_mean_size": null}, "PBEsol against r²SCAN": {"on_each_member's_sign": {"agree": 2, "disagree": 0}, "on_each_pair's_order": {"agree": 0, "disagree": 0, "too_close_to_tell": 1}, "mean_difference": -0.005, "mean_absolute_difference_as_percent_of_the_mean_size": 2.0, "mean_absolute_difference_in_changes_between_members_as_percent_of_their_mean_size": null}}}]}